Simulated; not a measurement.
{"formula": "Ba4Mg(CN2)4F2", "space_group": "P2_1/c", "property": "band gap under pressure", "method": {"name": "r²SCAN, from cells of slightly less and more volume with the shape and atoms relaxed, at 0 K", "program": "dft", "known_error": "In our tests of r²SCAN on nine mostly stiff crystals without moments, the gap's dE/d ln V was on average 1.0 eV from the measured one and its dE/dP 7 meV per GPa, though a soft crystal's error per GPa can be many times that."}, "notes": ["The remaining notes are on the crystal's structure and ground state.", "The gap in r²SCAN is typically 20 to 30% too narrow, by our tests."], "caution": "Some of these results are doubtful; see the notes after them.", "structure": {"cell": {"a": 8.393, "b": 8.571, "c": 8.431, "beta": 109.19}, "sites": [["Ba", "4e", 0.2571, 0.1731, 0.7578], ["Ba", "4e", 0.2884, 0.6673, 0.9124], ["Mg", "2a", 0, 0, 0], ["C", "4e", 0.0068, 0.6439, 0.1446], ["C", "4e", 0.4242, 0.0552, 0.1597], ["N", "4e", 0.0014, 0.0427, 0.2555], ["N", "4e", 0.0136, 0.7481, 0.0473], ["N", "4e", 0.2821, 0.0024, 0.0897], ["N", "4e", 0.4362, 0.6122, 0.2674], ["F", "4e", 0.3707, 0.1298, 0.4981]], "relaxed_in": "r²SCAN", "starting_structure": "a calculated one from the Materials Project"}, "values": {"gap_slope_with_pressure_meV_per_GPa": -4.9, "gap_slope_with_log_volume_eV": 0.33, "least_direct_gap_slope_with_log_volume_eV": -0.03, "hydrostatic_bulk_modulus_GPa": 67.6}, "ground_state": {"method": "r²SCAN", "program": "dft", "energy_above_hull_meV_per_atom": 0, "band_gap_eV": 4.18, "magnetic_order": "none"}, "notes_on_the_results": {"notes": ["With 2% less and more volume (steps of 0.02 in ln V), and the shape and atoms relaxed, the pressure changes by +1.42 and −1.28 GPa, which is a bulk modulus of 67.6 GPa. Each 1% of volume changes a by 0.43%, b by 0.30% and c by 0.30%, and the angles too.", "The r²SCAN gap changes by −8 meV when squeezed and by +5 meV when stretched, so dE/d ln V is 0.33 eV and dE/dP is −4.9 meV per GPa.", "The least direct gap changes by −2 meV when squeezed and by −3 meV when stretched, so its dE/d ln V is −0.03 eV and its dE/dP is 0.4 meV per GPa. The two sides differ, so that slope is rough.", "A slope of under 1 eV in the volume is within the method's error, so even its sign is unsure."]}, "run_times": {"this_property": ["r²SCAN relaxation in a fixed cell, 7 runs (38 atoms, 72 k-points): from 21 s (1 step) to 54 s (5 steps) on 16 vCPUs (AMD EPYC), summing to 5.2 min.", "r²SCAN single point with band energies, 3 runs (38 atoms, bands at 48 k-points): from 23 s (3×3×3 k-mesh) to 23 s (16 k-points) on 16 vCPUs (AMD EPYC), summing to 69 s.", "Together these used 1.7 vCPU-hours."]}}